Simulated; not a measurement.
{"film": "amorphous InGaZnO₄", "defect": "one H in an oxygen vacancy", "method": "Plane-wave PAW DFT in VASP 6.6.1, with the potentials In_d, Ga_d_GW, Zn, O and H, at 450 eV, in a periodic amorphous cell of about 72 metal atoms, made self-consistent at the one k-point (¼, ¼, ¼). Each run begins with a rough one in PBEsol, which in a charged cell gives a BRMIX warning, as it starts from neutral atoms. Every run is a single point at a structure that r²SCAN relaxed in our DFT code, in a cell that a learned potential had quenched. A defect's structure is a minimum from a search about one site. It needn't be the lowest there, nor its charge the stable one. The cell has one defect for about 100 O, and a uniform background cancels any charge. Its O are matched to the perfect film's by the least movement, which also names any vacant site, and a distance from the defect is from the nearest of that site and its H. r²SCAN and LAK are meta-GGAs, and HSE06 is a screened hybrid. A shift is a core electron's binding energy, as XPS sees it, less its element's mean in the perfect cell. An initial-state shift has no hole, and is that of the depth of r²SCAN's 1s level, for the metals too. A shift with the hole comes from the cost in total energy of taking an electron from one atom's O 1s, In 3d, Ga 2p or Zn 2p shell and out of the cell, while the valence electrons relax, without spin, and the atoms and the other core electrons are held. That cost less the 1s level's depth is set against its mean over eight O, or two atoms of that metal, drawn at random from the perfect cell, and the difference is added to the initial-state shift. A defect's cell is aligned with the perfect one on the levels of the half of the atoms that lie furthest from the defect. The atoms described are any hydroxyl's O, the nearest metal to any H on metal and, where electrons are trapped, the nearby metal or pair of metals whose spheres gain most s electrons in r²SCAN. Beside an H, those must also match the metals that hold the electrons in our DFT code. If that leaves no O or no metal, the most changed one is added, which is that within 4 Å whose 1s level the defect moves most, up or down. In, Ga and Zn count as bonded to O within 2.65, 2.35 and 2.5 Å, and to H within 2.45, 2.2 and 2.25, and H to O within 1.3.", "film's_making": "The film is modelled by 8 cubic, periodic and stoichiometric cells of 168 atoms, with no surface and no hydrogen of their own. A learned potential cooled each from a melt, at 10 K/ps from 1,900 to 700 K, at no pressure. r²SCAN relaxed the cells to zero pressure, though a cube keeps a shear stress of about 1 GPa, and aged them: it put a vacancy (neutral, and +2) or a proton at each O, or a hydride beside each metal atom, relaxed, undid that and relaxed again, and kept any form that was over 0.04 eV lower with no O–O or metal–metal bond. A wider search can still find lower ones. A sputtered or ALD film isn't made so, and its structure may differ.", "known_errors": "An initial-state shift can have the wrong sign beside a defect: in our first 450 or so defects, r²SCAN's hole added 0.4 to 1.0 eV at a hydroxyl, and took 0.3 to 1.0 eV from a metal with trapped electrons, 0.2 ± 0.1 from a hydride's metal and 0.1 ± 0.2 from an O beside a vacancy. Beside a charged defect that was alone, with no free carriers, the shifts would be roughly 0.2 eV higher for each positive charge and lower for each negative one, which can be 100% of them, and that isn't added. The few drawn atoms leave the zero of the shifts with a hole unsure by about 0.04 eV, or 8% of a shift of 0.5 eV. In five defects' cells, a cutoff of 600 eV or four k-points moved r²SCAN's shifts by at most 0.01 eV, or 2% of their mean size. Between gases, such shifts were within about 5% of those of PySCF with all electrons, though each metal had only two or three gases. No larger cell was tried, and no second code has repeated a film.", "lab_check": "Against hydroxyls' measured O 1s shifts in eight crystalline hydroxides and oxyhydroxides, r²SCAN's were 14% (0.16 eV) off on average, mostly too small, which passes our bar of 25%. LAK's and HSE06's were 12% off. In amorphous InGaZnO₄, ZnGa₂O₄ and ZnAl₂O₄, seven separations of O 1s from a metal's line, less the same in that metal's own oxide, were 92% (0.23 eV) off in r²SCAN, which misses that bar, though the sources themselves scatter by 0.1 to 0.3 eV. The shifts of metal–metal bonds in GaSe and InSe had the right sign and were 33% too small, but are too few for a test. No shift at a vacancy or a hydride was checked.", "series": "XPS shifts: single H atoms in oxygen vacancies in amorphous InGaZnO₄", "cell": {"name": "cell 4, site 162, from a later search", "atoms_with_no_defect": "In24 Ga24 Zn24 O96", "side_Å": 12.96, "film's_density_g/cm³": 5.84}, "charge": "−1", "hydrogen_is": "H on metal", "metals_about_the_vacant_site_in_the_perfect_film": "InGaZn", "atoms_within_4_Å_of_the_defect_or_described_below,_by_their_numbers_in_this_cell,_xyz_in_Å": "the vacant site: -1.49 -0.92 0.40; H 167: 0.00 0.00 0.00; Ga 27: -0.76 1.20 -0.92; Ga 26: -2.77 -1.09 -0.70; Zn 56: -1.52 -2.62 0.68; In 12: 1.34 -0.86 1.17; O 95: 0.16 0.33 -2.37; Ga 28: 0.63 -1.36 -1.88; In 6: -1.70 0.44 2.42; O 159: -1.27 1.93 0.90; O 101: 2.06 -1.30 -0.69; O 112: -2.44 0.56 -1.45; O 74: 0.46 0.54 2.49; O 78: 0.08 -2.40 1.86; O 128: -0.33 -2.84 -1.28; O 160: 1.60 2.38 0.03; Zn 57: 0.57 2.31 1.66; O 148: -3.56 -2.60 1.75; O 79: -4.63 -0.99 -0.18; O 157: -3.80 0.47 2.23; O 86: -3.11 -2.28 -2.18; O 119: -1.84 -1.20 3.77; O 114: -0.89 3.02 -1.36; Ga 41: -4.81 -1.08 1.76; O 98: -2.33 -4.46 0.13; Ga 46: -0.22 -2.34 3.67", "about_this_form": ["A wider search in r²SCAN has since found a lower form at this site and charge.", "In r²SCAN this form's highest filled level lies over the conduction edge or within 0.3 eV of it, so in a larger cell the band may take its electrons.", "Its H is bonded as at charge +1, and metals nearby trap the two further electrons. Except in Ga-rich films with no In, such forms nearly always lie over their site's form at +1 in HSE06, even with the Fermi level at the conduction edge."], "atoms": [{"line": "O 1s of atom 78", "is": "the most changed O within 4 Å", "neighbours_(and_how_many_O_each_metal_has)": "Ga at 1.83 Å (4 O), Zn at 2.01 Å (4 O), In at 2.11 Å (4 O)", "from_the_defect_Å": 2.61, "in_the_perfect_film": "Ga at 1.85 Å (4 O), Zn at 2.05 Å (5 O), In at 2.16 Å (5 O), Zn at 2.23 Å (4 O)", "moved_from_there_Å": 0.43, "initial-state_shift_in_r²SCAN_eV": 0.2, "of_which_the_change_from_the_perfect_film_eV": -0.55, "shift_with_the_hole_eV": {"r²SCAN": 0.09, "LAK": 0.11, "HSE06": 0.06}}, {"line": "Ga 2p of atom 27", "is": "the nearest metal to an H on metal", "neighbours": "O at 1.88, 1.88, 1.92 and 2.03 Å; H at 1.69 Å; nearest metal Ga at 3.01 Å", "from_the_defect_Å": 1.69, "in_the_perfect_film": "O at 1.84, 1.85, 1.86 and 1.90 Å; nearest metal Ga at 2.91 Å", "moved_from_there_Å": 0.22, "initial-state_shift_in_r²SCAN_eV": -0.15, "of_which_the_change_from_the_perfect_film_eV": -0.23, "shift_with_the_hole_eV": {"r²SCAN": -0.36, "LAK": -0.37, "HSE06": -0.39}}, {"line": "Ga 2p of atom 26", "is": "a metal with a share of the trapped electrons", "neighbours": "O at 1.85, 1.93 and 1.94 Å; nearest metal Zn at 2.40 Å", "from_the_defect_Å": 1.7, "in_the_perfect_film": "O at 1.81, 1.85, 1.86 and 1.87 Å; nearest metal Zn at 2.71 Å", "moved_from_there_Å": 0.25, "s_electrons_gained_in_r²SCAN": 0.13, "initial-state_shift_in_r²SCAN_eV": -0.53, "of_which_the_change_from_the_perfect_film_eV": -0.35, "shift_with_the_hole_eV": {"r²SCAN": -1.14, "LAK": -1.21, "HSE06": -1.24}}, {"line": "Zn 2p of atom 56", "is": "a metal with a share of the trapped electrons", "neighbours": "O at 2.01, 2.09, 2.30 and 2.31 Å; nearest metal Ga at 2.40 Å", "from_the_defect_Å": 1.72, "in_the_perfect_film": "O at 1.97, 1.98, 2.05, 2.25 and 2.29 Å; nearest metal Ga at 2.92 Å", "moved_from_there_Å": 0.28, "s_electrons_gained_in_r²SCAN": 0.08, "initial-state_shift_in_r²SCAN_eV": 0.35, "of_which_the_change_from_the_perfect_film_eV": 0.23, "shift_with_the_hole_eV": {"r²SCAN": -0.28, "LAK": -0.3, "HSE06": -0.38}}], "other_atoms_within_4_Å": {"columns": "the atom (and its neighbours), its distance from the defect in Å, its initial-state shift in r²SCAN, and the change in that from the perfect film, in eV", "rows": ["In 12 (4 O and 1 H, was 5 O) 1.98 0.55 -0.18", "O 95 (Ga2Zn) 2.40 -0.18 -0.46", "Ga 28 (4 O) 2.41 -0.07 -0.15", "In 6 (5 O, was 6 O) 2.44 0.35 0.31", "O 159 (InGa2Zn) 2.48 -0.27 -0.23", "O 101 (InGaZn) 2.53 0.08 -0.21", "O 112 (InGa2) 2.56 -0.37 -0.17", "O 74 (In2Zn2) 2.59 0.28 -0.22", "O 128 (InGa2Zn) 2.81 0.08 -0.15", "O 160 (InGaZn) 2.87 -0.08 0.06", "Zn 57 (4 O) 2.90 -0.07 -0.07", "O 148 (InGa2Zn) 2.99 -0.31 -0.10", "O 79 (InGa2Zn) 3.20 -0.35 -0.29", "O 157 (In2Ga) 3.26 0.01 0.08", "O 86 (InGaZn) 3.34 -0.65 -0.38", "O 119 (In3Ga) 3.39 0.17 -0.03", "O 114 (InGa3, was InGa2) 3.43 -0.16 -0.05", "Ga 41 (5 O) 3.59 -0.17 -0.08", "O 98 (In2GaZn) 3.65 -0.11 -0.16", "Ga 46 (4 O) 3.78 -0.09 -0.15"]}, "initial-state_shifts_in_r²SCAN_of_the_cell's_95_O": {"mean_change_from_the_perfect_film_of_the_15_within_4_Å_eV": -0.19, "greatest_eV": {"here": 1.09, "at_the_same_sites_in_the_perfect_film": 1.13}, "number_over_+0.8_eV": {"here": 2, "at_the_same_sites_in_the_perfect_film": 1}}, "rough_addition_to_the_shifts_beside_the_defect_if_it_were_alone,_with_no_background_or_free_carriers,_as_a_point_charge_in_the_film's_calculated_static_permittivity_eV": -0.2, "mean_seconds_for_one_hole_on_16_vCPUs,_with_the_last_two_starting_from_r²SCAN's_orbitals": {"the start in PBEsol": 278, "r²SCAN": 464, "LAK": 534, "HSE06": 2774}, "run_times": ["r²SCAN ground state, with core levels and field gradients, in VASP, 2 runs (168 atoms): 828 to 1,881 s each on 16 vCPUs (AMD EPYC, Intel Xeon).", "single points with a core hole in r²SCAN, then LAK, then HSE06, in VASP, 4 runs (168 atoms): 3,436 to 4,751 s each on 16 vCPUs (AMD EPYC, Intel Xeon).", "LAK ground state, with core levels and field gradients, in VASP (168 atoms): 756 s on 16 vCPUs (Intel Xeon).", "HSE06 ground state, with core levels and field gradients, in VASP (168 atoms): 2,784 s on 16 vCPUs (Intel Xeon)."]}